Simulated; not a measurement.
{"formula": "Li2Ti6O13", "space_group": "C2/m", "property": "relaxed structure and formation energy", "method": {"name": "r²SCAN", "program": "dft", "known_error": "On oxides and halides in our tests, it missed measured formation enthalpies by 0.07 eV per atom and volumes by 1% on average. Its competing phases and elements may have used one too. Put on one zero, their energies agreed within 0.13 meV per atom in nine of ten, but about one magnetic run in fifty ended in another state."}, "notes": ["A learned potential took the relaxation's first steps, and DFT finished it. No distortion of lower symmetry was looked for, except any that an order of spins or orbitals brings, so the crystal may be unstable against one.", "The hull is built from a list of measured and predicted phases of these elements, in the same method. Most of those were relaxed by a learned potential and then loosely by DFT, which in a few left the potential's cell as it was.", "In our tests the cohesive energies of 22 transition metals missed by 0.4 eV per atom on average, and a compound carries its elements' errors in proportion.", "A label such as Ti1 counts that element's sites, in the structure's order.", "The formation energy is relative to bcc Li, ω-Ti (lower in r²SCAN than its usual form) and O₂ molecules.", "Our list of phases has no other structure of this formula, so none was compared.", "In a wide-gap oxide of Ti, V, Nb, Ta, Mo or W, the gap in r²SCAN is typically 0 to 15% below the measured edge of absorption, by our tests."], "values": {"formation_energy_eV_per_atom": -3.169, "energy_above_hull_meV_per_atom": 27, "cohesive_energy_eV_per_atom": 6.42, "band_gap_eV": 3.43, "gap_is_direct": true, "least_direct_gap_eV": 3.43, "density_g_per_cm3": 3.25, "volume_Å3_per_atom": 12.39, "magnetic_order": "none", "dimensions_of_bonding": 3, "is_polar": false, "nearest_neighbours_Å": {"Ti–O": 1.77, "Li–O": 1.86}, "neighbours": {"Li": "4 O (3 at 1.86 to 2.00 and 1 at 2.50 Å) [LiO₄, flat, with angles of 73 to 158°]", "Ti1, Ti2 and Ti3": "6 O at 1.77 to 2.23 Å [TiO₆ octahedron, uneven bonds, angles 76 to 110°]", "O1": "2 Ti at 1.83 Å (180° apart) and 2 Li at 2.50 Å", "O2 and O3": "2 Ti at 1.80 to 1.98 Å and 1 Li at 1.86 to 1.92 Å", "O4": "2 Ti at 1.77 and 1.96 Å and 1 Li at 2.00 Å", "O5 and O6": "4 Ti at 1.94 to 2.23 Å", "O7": "3 Ti (2 at 1.94 and 1 at 2.02 Å)"}, "shortest_distances_of_other_pairs_Å": {"Li–Ti": 2.75, "Ti–Ti": 3.07, "Li–Li": 3.74}, "lowest_mixture_of_other_formulas": [{"formula": "TiO2", "space_group": "I4_1/amd", "share_of_atoms": 0.714, "formation_energy_eV_per_atom": -3.326, "structure_is_from": "the Materials Project"}, {"formula": "Li2TiO3", "space_group": "C2/c", "share_of_atoms": 0.286, "formation_energy_eV_per_atom": -2.871, "structure_is_from": "the Materials Project"}], "energy_above_that_mixture_meV_per_atom": 27}, "measured": ["Measured at an unlisted temperature: a = 15.306 Å, b = 3.747 Å, c = 9.140 Å and β = 99.38° (Kataoka et al., Chemistry of Materials, 2011; COD 4000749). The relaxed volume is 0.6% larger. In the measured cell, the relaxed fractional coordinates put every atom within 0.05 Å of its measured place.", "Measured: band gap 3.52 eV (powder).", "Measured: volume 12.32 Å³/atom (diffraction)."], "structure": {"cell": {"a": 15.377, "b": 3.743, "c": 9.163, "beta": 99.5}, "sites": [["Li", "4i", 0.049, 0, 0.7527], ["Ti", "4i", 0.115, 0, 0.0939], ["Ti", "4i", 0.167, 0, 0.4354], ["Ti", "4i", 0.2295, 0, 0.7711], ["O", "2a", 0, 0, 0], ["O", "4i", 0.0736, 0, 0.2879], ["O", "4i", 0.1292, 0, 0.6129], ["O", "4i", 0.1584, 0, 0.9049], ["O", "4i", 0.2389, 0, 0.2432], ["O", "4i", 0.2958, 0, 0.5725], ["O", "4i", 0.3531, 0, 0.8878]], "relaxed_in": "r²SCAN", "before_relaxation": {"source": "a measured one from the Crystallography Open Database", "space_group": "C2/m", "cell": {"a": 15.306, "b": 3.747, "c": 9.14, "beta": 99.38}, "sites": [["Li", "4i", 0.05, 0, 0.754], ["Ti", "4i", 0.115, 0, 0.096], ["Ti", "4i", 0.1677, 0, 0.435], ["Ti", "4i", 0.2309, 0, 0.772], ["O", "2a", 0, 0, 0], ["O", "4i", 0.0727, 0, 0.2899], ["O", "4i", 0.1297, 0, 0.611], ["O", "4i", 0.1611, 0, 0.9077], ["O", "4i", 0.238, 0, 0.2423], ["O", "4i", 0.2963, 0, 0.5734], ["O", "4i", 0.3549, 0, 0.8885]]}}, "notes_on_the_results": {"notes": ["Through its 4 O, Li shares edges with 3 Ti, and corners with 1 Li (Li–O–Li 180°) and 2 Ti. Through its 6 O, Ti1 shares edges with 2 Li and 3 Ti, and corners with 4 Ti (Ti–O–Ti 151 to 180°). Through its 6 O, Ti2 shares edges with 6 Ti, and corners with 2 Li and 2 Ti (Ti–O–Ti 145°). Through its 6 O, Ti3 shares edges with 1 Li and 5 Ti, and corners with 3 Ti (Ti–O–Ti 149 to 162°).", "The TiO₂ in the mixture lies 14 meV per atom below its usual form, which is in space group P4_2/mnm (COD 9001681).", "The relaxed crystal is itself among the listed phases, one from the Materials Project, and the Materials Project or the COD lists a sample in its space group.", "No moments survive from a start with parallel spins.", "The band gap is direct, at a point near k = (0.92, 0.36, 0). The conduction bands are as low at the zone-boundary point k = (0.5, 0.5, −0.5), to within 0.01 eV. Here k is in the reciprocal axes of the conventional cell."]}, "run_times": {"relaxation_and_ground_state": ["r²SCAN single point (21 atoms, 36 k-points, spin-polarised): 21 s on 4 vCPUs (AMD EPYC).", "r²SCAN single point (21 atoms, 150 k-points): 8 s on 16 vCPUs (AMD EPYC).", "r²SCAN relaxation (21 atoms, 36 k-points, 6 steps): 11 s on 16 vCPUs (AMD EPYC).", "r²SCAN single point with band energies, 2 runs (21 atoms, 36 k-points): 10 s (bands at 66 k-points) and 11 s (bands at 89 k-points) on 16 vCPUs (AMD EPYC).", "Together these used 12 vCPU-minutes."]}}